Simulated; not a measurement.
{"formula": "Ag2BeGeSe4", "space_group": "I-4", "property": "point defect", "of": {"defect": "interstitial H"}, "method": {"name": "HSE06 supercell at one k-point, with the atoms held where r²SCAN left them after a search in PBEsol, and corrected for its size", "program": "VASP 6.6.1, with our DFT code for the band gap and the permittivities, our DFT code for the step to the valence-band top, and pydefect 0.10.1 for the correction", "known_error": "Hydrogen's levels were 0.09 eV from measured ones on average in eight semiconductors. Any check of this hybrid's levels against measurement, here or in the notes, used r²SCAN's step from the supercell's highest filled level to the valence-band top. None was repeated with the hybrid's own step, which is used here. That step is calculated in our DFT code, and is taken to be the same in VASP."}, "notes": ["Charges from +1 to −1 were calculated, in a supercell of 48 atoms whose images lie 10.7 Å apart. There, at one mean-value k-point, away from Γ, VASP relaxed eleven defect structures with PBEsol, and then, with r²SCAN, the best at each charge that the defect held. A relaxation stops, often at its first step in the second functional, once it is predicted to gain under 4 meV more in the first or 8 meV in the second, and that gain is counted. One that runs out of steps may have up to 50 meV left. The size correction (after Kumagai and Oba) uses a static permittivity of 10.4 to 10.8 by axis.", "Only its likeliest places were calculated, so a lower one may have been missed. Only the nearest neighbours are listed, so longer bonds may be left out.", "The remaining notes are on the crystal's structure and ground state.", "r²SCAN puts Cu's and Ag's filled d levels too high, so such a compound's gap is typically 0.6 to 1.1 eV too narrow, and can close."], "structure": {"cell": {"a": 5.937, "c": 10.444}, "sites": [["Ag", "2a", 0, 0, 0], ["Ag", "2c", 0, 0.5, 0.25], ["Be", "2b", 0, 0, 0.5], ["Ge", "2d", 0, 0.5, 0.75], ["Se", "8g", 0.2022, 0.2414, 0.6183]], "relaxed_in": "r²SCAN", "starting_structure": "a calculated one from the Alexandria database"}, "values": {"host_band_gap_eV": 1.69, "stable_charges": [1, -1], "transition_levels": [{"charges": "+1/-1", "above_valence_band_eV": 1.27, "below_conduction_band_eV": 0.43}]}, "ground_state": {"method": "r²SCAN", "program": "our DFT code", "energy_above_hull_meV_per_atom": 8, "magnetic_order": "none"}, "notes_on_the_results": {"notes": ["VASP then ran HSE06 on three of the defect's structures and on the perfect cell, with the atoms held. Those are the states that were stable in r²SCAN or might become so, and the hybrid hasn't tested any other charge. The valence-band top is the perfect cell's highest level, moved by HSE06's own step from its k-point to the true top, and the gap of 1.7 eV is HSE06's by our DFT code. The step from the perfect cell's highest filled level to the valence-band top is 0.22 eV, by two HSE06 runs in our DFT code on r²SCAN's structures: the perfect supercell at its one k-point, and the crystal's own cell on a k-mesh. Having only one k-point shifts that level, usually downwards through the exact exchange, and counting the step from it cancels that error.", "As the Fermi level rises through the gap, the defect's charge goes from +1 to −1. (+1/−1) lies 1.27 eV above the valence-band top and 0.43 eV below the conduction-band bottom. It takes more than one electron at once (negative U), and there the charge 0 lies 0.30 eV higher.", "Counting from the valence-band top, the study from r²SCAN's energies, in the same gap, has (+1/−1) at 1.20 eV.", "At a charge of +1, it has 1 Se at 1.54 Å, and one Ag atom has moved 0.7 Å away from it. At a charge of −1, it has 1 Ge at 1.59 Å."]}, "run_times": {"this_property": ["Our DFT code, r²SCAN single point (8 atoms, 4×4×4 k-mesh): 5 s on 4 vCPUs (AMD EPYC 9R45).", "Our DFT code, HSE06 single point with band energies (8 atoms, 75 k-points, bands at 3 k-points): 54 s on 16 vCPUs (AMD EPYC).", "Our DFT code, r²SCAN single point with band energies (8 atoms, 5×5×5 k-mesh, bands at 4 k-points): 14 s on 4 vCPUs (AMD EPYC).", "Our DFT code, r²SCAN DFPT Γ-point phonons, permittivity and Born charges with their ground state (8 atoms, 128 k-points, 432-point k-mesh for the density and further k-points of its own for the field's response): 1.7 min on 16 vCPUs (Intel Xeon).", "pydefect, finite-size charge corrections, 17 runs: 2 to 3 s each on 4 vCPUs, summing to 37 s.", "Our DFT code, HSE06 single point of the perfect supercell for the step to the valence-band top (48 atoms, 1 k-point): 12 s on 16 vCPUs (Intel Xeon).", "Our DFT code, HSE06 single point with band edges for the step to the valence-band top (8 atoms, 125 k-points): 14 s on 16 vCPUs (Intel Xeon).", "Its runs, timed or not, include those on the perfect crystal, and the semilocal search for the defect's structures."]}}